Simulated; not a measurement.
{"material": "Ru₂Si on InAs(110)", "family": "semiconductors under one contact", "design": {"semiconductor": "InAs", "face": "(110)", "contact": "Ru2Si"}, "name": "Ru₂Si on InAs(110)", "semiconductor": "InAs", "semiconductor_face": "(110)", "contact": "Ru2Si", "contact_structure": "Co₂Si type", "contact_space_group": "Pnma", "spin": "none, so any magnetic order is left out", "terminating_element": null, "segregated_element": null, "method": "Periodic cells of alternating semiconductor and contact, each with two interfaces and its own orientation of the contact, which takes the strain. The learned potential PET-MAD chose each cell's endings and arrangement. Our DFT code then relaxed all but the semiconductor's middle in r²SCAN (PAW, 480 eV). A barrier joins r²SCAN's Fermi level to the bulk's HSE06 band edges through the electrostatic potential in that middle, with spin–orbit coupling in the valence edge. It and the interface energy are means of the cell's two interfaces. The interface energy is against the bulk semiconductor and the strained contact, whose strain energy is the learned potential's, at the chemical potentials given, which are in the middle of any range that is left free, and against the pure element for any added atoms. That with no reservoir has each cell at the potentials that favour it least, of those that the two crystals allow. A relaxation has settled once its forces are under 0.12 eV/Å and the next step promises under 0.03 eV, or once they are under 0.35 eV/Å and two steps have gained under 0.03 eV.", "check_against_measurements": {"summary": "The calculated electron barriers were compared with 84 published values, for cleanly laid metals and a few silicides on 16 semiconductors, and their difference between two semiconductors under one contact was 0.42 eV off (root mean square), or 0.38 eV without two partly finished cases. Diamond, SiC, GaN and ZnO were then set aside, as their barriers had been 0.6 to 1.2 eV off in separate checks of changing the contact, and on the other eleven it was 0.30 eV off, against 0.58 eV for predicting none, with barriers that were 0.16 eV too low on average, and nearly 0.4 eV on ZnS, ZnTe and CdTe. The difference between two contacts on one III–V crystal was worse than predicting none, and so was that between two nitrides or other such compounds on Si or Ge. On Ge, counting a later comparison, six of the seven contacts that were calculated under 0.35 eV measure 0.49 to 0.60. The ordered alloys, InAs, GaSb, AlSb, AlP, BP, BAs, BeTe, CdSe, the polar faces of CdS, compound contacts on any of these but Si and Ge, hole barriers, interface energies and the effect of changing the face are unchecked.", "properties": {"electron barrier": {"bar": "missed, with an error in a change of 0.42 eV, against a bar of 0.40 and 1.50 for predicting no change, once two partly finished cases are counted", "least_change_taken_as_resolved": "0.45 eV"}}, "failed": {"a barrier's change between two contacts on one III–V crystal": "an error in a change of 0.22 eV, against a bar of 0.40 and 0.17 for predicting no change", "a barrier's change between two nitrides or other such compounds on Si or Ge": "an error in a change of 0.36 eV, against a bar of 0.40 and 0.26 for predicting no change"}}, "notes": ["arsenic's chemical potential is against its layers as r²SCAN relaxed them, which lie much further apart than in grey arsenic", "every interface is clean and at 0 K; the search lets the outer 3 to 4 Å of each crystal mix, which for a reactive metal can take up most or all of the contact, as that may be only 11 Å thick", "the search is short and can miss the lowest arrangement, and the barriers have no image lowering or band bending", "the k-mesh is shifted to leave out the zone's centre, so states at a band's very edge aren't sampled; a negative barrier means that the Fermi level lies in the band, and its size is rough", "VASP supplied the band edges' small steps from the k-mesh to the true extrema, and the spin–orbit shift"], "caution": "Some of these results are doubtful; see the notes after them.", "electron_barrier_eV": -0.64, "hole_barrier_eV": 0.89, "hse06_band_gap_eV": 0.25, "interface_energy_J_per_m2": 1.12, "interface_energy_with_no_reservoir_J_per_m2": 1.32, "values_are": "means over the cells", "cells_without_a_result": 0, "barrier_standard_error_eV": 0.1, "barrier_standard_error_is": "from the 0.14 eV by which such a contact's cells usually scatter", "chemical_potentials_against_the_elements_eV": {"In": -0.39, "As": -0.39, "Ru": -0.3, "Si": -0.6}, "cells": [{"contact_face": "(010)", "contact_strains_percent": [1.2, 0.5], "area_angstrom2": 79.1, "formula": "As42In44Ru56Si28", "electron_barrier_eV": -0.7, "hole_barrier_eV": 0.95, "interface_energy_J_per_m2": 1.19, "k_mesh": [4, 4, 1], "largest_force_eV_per_angstrom": 0.09, "relaxation_settled": true, "thickest_mixed_layer_angstrom": 0.0, "contact_atoms": 84, "contact_atoms_over_3.6_angstrom_from_the_semiconductors": 60, "structure_from_the_learned_potential": {"lattice_angstrom": [[4.319, 6.108, 0.0], [-8.638, 6.108, 0.0], [-2.239, -0.152, 44.922]], "species": ["Ru", "Ru", "Ru", "Ru", "Si", "Ru", "Si", "Ru", "Ru", "Ru", "Si", "Si", "Si", "Si", "Si", "Ru", "Si", "Ru", "Ru", "Ru", "Ru", "Ru", "Ru", "Ru", "As", "As", "As", "In", "In", "In", "In", "In", "As", "As", "In", "In", "As", "As", "As", "As", "In", "In", "In", "As", "In", "As", "As", "In", "In", "In", "As", "In", "As", "In", "As", "In", "As", "In", "As", "In", "As", "In", "As", "In", "As", "In", "As", "In", "As", "In", "As", "In", "As", "In", "As", "In", "As", "In", "As", "In", "As", "In", "As", "In", "As", "In", "In", "As", "In", "As", "As", "In", "In", "As", "In", "As", "As", "In", "As", "As", "As", "In", "In", "In", "In", "In", "In", "As", "As", "As", "Ru", "Ru", "Ru", "Ru", "Ru", "Ru", "Ru", "Si", "Si", "Ru", "Si", "Si", "Si", "Si", "Ru", "Si", "Ru", "Ru", "Si", "Ru", "Ru", "Ru", "Ru", "Ru", "Ru", "Ru", "Si", "Si", "Ru", "Ru", "Si", "Si", "Ru", "Ru", "Ru", "Ru", "Ru", "Ru", "Si", "Si", "Ru", "Ru", "Ru", "Ru", "Si", "Si", "Ru", "Ru", "Ru", "Ru", "Si", "Si", "Ru", "Ru", "Si", "Si", "Ru", "Ru", "Ru", "Ru"], "cartesian_positions_angstrom": [[-0.286, 2.572, -18.566], [-2.769, 3.583, -18.623], [-1.787, 6.192, -18.54], [-2.436, 10.062, -18.497], [-0.624, 8.424, -18.508], [-6.158, 9.51, -18.476], [-4.144, 8.121, -18.485], [-4.581, 5.642, -18.495], [1.872, 6.794, -18.455], [-7.058, 6.768, -18.401], [3.855, 5.512, -18.449], [0.264, 4.939, -18.387], [1.207, 2.695, -16.654], [-2.586, 2.149, -16.652], [-3.037, 5.741, -16.636], [-2.606, 8.152, -16.613], [-6.447, 5.28, -16.559], [-4.523, 3.689, -16.468], [-4.323, 10.303, -16.422], [-0.232, 6.921, -16.442], [-5.304, 7.479, -16.384], [-1.122, 4.163, -16.354], [1.679, 5.007, -16.21], [-0.511, 1.038, -16.201], [-4.018, 8.656, -14.675], [3.433, 5.379, -14.534], [0.012, 5.394, -14.542], [-7.047, 7.467, -14.354], [-4.525, 5.288, -14.359], [-1.139, 8.393, -14.308], [-1.423, 2.641, -14.154], [0.044, 6.095, -11.861], [-2.162, 1.633, -11.86], [-2.006, 7.714, -11.863], [4.121, 5.942, -11.818], [-4.225, 6.227, -11.8], [-6.617, 7.449, -11.788], [-4.361, 10.53, -9.714], [0.04, 4.59, -9.719], [-4.256, 4.672, -9.688], [-2.054, 9.227, -9.7], [2.086, 2.969, -9.675], [-2.144, 3.125, -9.665], [-2.144, 1.53, -7.58], [-4.348, 12.165, -7.571], [-2.135, 7.666, -7.58], [-6.508, 7.576, -7.541], [0.01, 6.135, -7.526], [-4.293, 6.151, -7.5], [-2.16, 9.162, -5.399], [-4.319, 4.581, -5.399], [-6.478, 9.162, -5.399], [-4.319, 10.689, -5.399], [-2.16, 3.054, -5.399], [0.0, 4.581, -5.399], [-4.319, 6.108, -3.239], [-2.16, 7.635, -3.239], [-8.638, 6.108, -3.239], [-6.478, 7.635, -3.239], [0.0, 6.108, -3.239], [-2.16, 1.527, -3.239], [-2.16, 9.162, -1.08], [-4.319, 4.581, -1.08], [-6.478, 9.162, -1.08], [-4.319, 10.689, -1.08], [-2.16, 3.054, -1.08], [0.0, 4.581, -1.08], [-4.319, 6.108, 1.08], [-2.16, 7.635, 1.08], [-8.638, 6.108, 1.08], [-6.478, 7.635, 1.08], [0.0, 6.108, 1.08], [-2.16, 1.527, 1.08], [-2.16, 9.162, 3.239], [-4.319, 4.581, 3.239], [-6.478, 9.162, 3.239], [-4.319, 10.689, 3.239], [-2.16, 3.054, 3.239], [0.0, 4.581, 3.239], [-4.319, 6.108, 5.399], [-2.16, 7.635, 5.399], [-8.638, 6.108, 5.399], [-6.478, 7.635, 5.399], [0.0, 6.108, 5.399], [-2.16, 1.527, 5.399], [-2.143, 3.084, 7.511], [2.147, 3.078, 7.521], [-4.335, 4.542, 7.543], [-2.18, 9.133, 7.565], [0.007, 4.611, 7.582], [-4.322, 10.683, 7.58], [-4.357, 6.059, 9.664], [-0.035, 0.042, 9.68], [-6.476, 7.591, 9.669], [0.087, 6.163, 9.707], [-2.13, 1.623, 9.72], [-2.172, 7.541, 9.736], [-6.532, 9.052, 11.816], [-4.462, 4.534, 11.826], [0.106, 4.618, 11.849], [-4.414, 10.697, 11.85], [-2.131, 3.157, 11.854], [-2.313, 9.079, 11.841], [-4.5, 5.728, 14.153], [-3.687, 11.521, 14.212], [1.062, 5.218, 14.291], [-2.596, 2.214, 14.388], [-6.692, 8.284, 14.462], [-2.961, 8.407, 14.483], [-1.788, 5.403, 14.646], [-4.894, 7.763, 15.96], [-7.753, 7.026, 16.324], [-2.794, 9.95, 16.311], [-3.214, 4.298, 16.336], [-2.227, 7.078, 16.338], [1.856, 3.643, 16.408], [1.911, 6.592, 16.45], [-0.09, 8.252, 16.515], [-0.958, 2.527, 16.605], [-0.493, 4.925, 16.613], [-4.848, 11.096, 16.714], [-5.391, 5.44, 16.649], [-6.33, 7.81, 18.273], [-2.591, 8.38, 18.417], [-4.151, 6.432, 18.409], [-2.119, 4.979, 18.422], [-4.947, 3.608, 18.396], [-4.653, 9.506, 18.427], [1.418, 5.207, 18.458], [-0.352, 6.901, 18.434], [-2.496, 2.451, 18.468], [0.288, 2.957, 18.518], [-6.877, 5.471, 18.565], [3.608, 6.452, 18.627], [-4.805, 7.985, 20.634], [-0.535, 4.865, 20.357], [-4.427, 11.172, 20.447], [-0.224, 8.304, 20.443], [-2.574, 9.657, 20.488], [1.561, 6.633, 20.444], [-5.384, 5.606, 20.458], [-1.054, 2.344, 20.457], [-7.462, 7.361, 20.47], [-3.314, 4.351, 20.419], [2.019, 3.876, 20.446], [-2.306, 6.901, 20.457], [-0.676, 9.584, 22.524], [3.663, 6.557, 22.357], [-6.306, 8.0, 22.529], [-1.929, 4.889, 22.376], [-4.073, 6.061, 22.485], [0.211, 3.08, 22.397], [-6.805, 5.509, 22.484], [-2.508, 2.448, 22.4], [-2.854, 8.236, 22.449], [1.533, 5.209, 22.434], [-4.653, 9.922, 22.495], [-0.333, 6.824, 22.41], [-4.852, 7.912, 24.48], [-0.491, 4.929, 24.347], [-4.539, 11.374, 24.461], [-0.133, 8.151, 24.443], [-2.739, 9.676, 24.43], [1.728, 6.619, 24.413], [-5.363, 5.401, 24.442], [-1.069, 2.542, 24.423], [-7.645, 7.393, 24.466], [-3.149, 4.291, 24.424], [2.01, 3.865, 24.43], [-2.309, 6.918, 24.422]]}, "structure_relaxed_in_r2scan": {"lattice_angstrom": [[4.319, 6.108, 0.0], [-8.638, 6.108, 0.0], [-2.218, -0.148, 44.953]], "species": ["Ru", "Ru", "Ru", "Ru", "Si", "Ru", "Si", "Ru", "Ru", "Ru", "Si", "Si", "Si", "Si", "Si", "Ru", "Si", "Ru", "Ru", "Ru", "Ru", "Ru", "Ru", "Ru", "As", "As", "As", "In", "In", "In", "In", "In", "As", "As", "In", "In", "As", "As", "As", "As", "In", "In", "In", "As", "In", "As", "As", "In", "In", "In", "As", "In", "As", "In", "As", "In", "As", "In", "As", "In", "As", "In", "As", "In", "As", "In", "As", "In", "As", "In", "As", "In", "As", "In", "As", "In", "As", "In", "As", "In", "As", "In", "As", "In", "As", "In", "In", "As", "In", "As", "As", "In", "In", "As", "In", "As", "As", "In", "As", "As", "As", "In", "In", "In", "In", "In", "In", "As", "As", "As", "Ru", "Ru", "Ru", "Ru", "Ru", "Ru", "Ru", "Si", "Si", "Ru", "Si", "Si", "Si", "Si", "Ru", "Si", "Ru", "Ru", "Si", "Ru", "Ru", "Ru", "Ru", "Ru", "Ru", "Ru", "Si", "Si", "Ru", "Ru", "Si", "Si", "Ru", "Ru", "Ru", "Ru", "Ru", "Ru", "Si", "Si", "Ru", "Ru", "Ru", "Ru", "Si", "Si", "Ru", "Ru", "Ru", "Ru", "Si", "Si", "Ru", "Ru", "Si", "Si", "Ru", "Ru", "Ru", "Ru"], "cartesian_positions_angstrom": [[-0.295, 2.583, -18.562], [-2.774, 3.572, -18.615], [-1.79, 6.203, -18.567], [-2.447, 10.078, -18.527], [-0.627, 8.418, -18.518], [-6.183, 9.518, -18.512], [-4.171, 8.127, -18.484], [-4.582, 5.627, -18.518], [1.868, 6.746, -18.468], [-7.056, 6.78, -18.424], [3.871, 5.495, -18.502], [0.25, 4.938, -18.373], [1.206, 2.704, -16.68], [-2.593, 2.121, -16.687], [-3.03, 5.749, -16.664], [-2.63, 8.161, -16.641], [-6.473, 5.268, -16.588], [-4.524, 3.7, -16.492], [-4.326, 10.343, -16.437], [-0.25, 6.908, -16.479], [-5.327, 7.427, -16.361], [-1.173, 4.164, -16.345], [1.677, 4.994, -16.197], [-0.522, 1.104, -16.154], [-4.033, 8.665, -14.696], [3.463, 5.402, -14.538], [-0.007, 5.418, -14.543], [-7.044, 7.643, -14.317], [-4.626, 5.332, -14.394], [-1.159, 8.414, -14.354], [-1.478, 2.65, -14.147], [0.052, 6.066, -11.881], [-2.169, 1.626, -11.842], [-1.983, 7.717, -11.883], [4.124, 5.945, -11.847], [-4.205, 6.235, -11.86], [-6.614, 7.45, -11.755], [-4.348, 10.535, -9.715], [0.036, 4.595, -9.695], [-4.257, 4.696, -9.702], [-2.034, 9.215, -9.735], [2.086, 2.977, -9.679], [-2.15, 3.13, -9.673], [-2.14, 1.533, -7.568], [-4.341, 12.158, -7.598], [-2.135, 7.678, -7.571], [-6.504, 7.584, -7.527], [0.007, 6.137, -7.541], [-4.29, 6.146, -7.524], [-2.16, 9.162, -5.399], [-4.319, 4.581, -5.399], [-6.478, 9.162, -5.399], [-4.319, 10.689, -5.399], [-2.16, 3.054, -5.399], [0.0, 4.581, -5.399], [-4.319, 6.108, -3.239], [-2.16, 7.635, -3.239], [-8.638, 6.108, -3.239], [-6.478, 7.635, -3.239], [0.0, 6.108, -3.239], [-2.16, 1.527, -3.239], [-2.16, 9.162, -1.08], [-4.319, 4.581, -1.08], [-6.478, 9.162, -1.08], [-4.319, 10.689, -1.08], [-2.16, 3.054, -1.08], [0.0, 4.581, -1.08], [-4.319, 6.108, 1.08], [-2.16, 7.635, 1.08], [-8.638, 6.108, 1.08], [-6.478, 7.635, 1.08], [0.0, 6.108, 1.08], [-2.16, 1.527, 1.08], [-2.16, 9.162, 3.239], [-4.319, 4.581, 3.239], [-6.478, 9.162, 3.239], [-4.319, 10.689, 3.239], [-2.16, 3.054, 3.239], [0.0, 4.581, 3.239], [-4.319, 6.108, 5.399], [-2.16, 7.635, 5.399], [-8.638, 6.108, 5.399], [-6.478, 7.635, 5.399], [0.0, 6.108, 5.399], [-2.16, 1.527, 5.399], [-2.131, 3.075, 7.53], [2.153, 3.074, 7.537], [-4.329, 4.532, 7.522], [-2.175, 9.115, 7.595], [0.016, 4.616, 7.564], [-4.313, 10.682, 7.565], [-4.35, 6.031, 9.673], [-0.019, 0.036, 9.691], [-6.455, 7.581, 9.641], [0.113, 6.147, 9.726], [-2.112, 1.629, 9.715], [-2.163, 7.52, 9.731], [-6.487, 9.022, 11.819], [-4.44, 4.484, 11.798], [0.161, 4.612, 11.847], [-4.38, 10.686, 11.837], [-2.072, 3.154, 11.893], [-2.301, 9.034, 11.882], [-4.523, 5.585, 14.167], [-3.692, 11.534, 14.201], [1.038, 5.221, 14.329], [-2.628, 2.199, 14.387], [-6.663, 8.318, 14.452], [-2.965, 8.381, 14.504], [-1.787, 5.418, 14.669], [-4.887, 7.695, 15.931], [-7.746, 7.033, 16.3], [-2.795, 9.992, 16.288], [-3.208, 4.223, 16.307], [-2.221, 7.105, 16.389], [1.878, 3.637, 16.452], [1.921, 6.602, 16.459], [-0.076, 8.218, 16.544], [-0.927, 2.533, 16.635], [-0.485, 4.938, 16.642], [-4.833, 11.106, 16.724], [-5.358, 5.42, 16.668], [-6.311, 7.823, 18.269], [-2.605, 8.4, 18.459], [-4.131, 6.423, 18.441], [-2.111, 4.996, 18.422], [-4.932, 3.597, 18.415], [-4.672, 9.544, 18.448], [1.468, 5.203, 18.475], [-0.327, 6.902, 18.477], [-2.474, 2.444, 18.482], [0.31, 2.983, 18.544], [-6.844, 5.503, 18.561], [3.64, 6.464, 18.604], [-4.831, 8.008, 20.625], [-0.546, 4.903, 20.4], [-4.48, 11.199, 20.452], [-0.207, 8.295, 20.464], [-2.6, 9.689, 20.494], [1.604, 6.615, 20.461], [-5.393, 5.597, 20.479], [-1.051, 2.394, 20.468], [-7.457, 7.368, 20.49], [-3.298, 4.362, 20.408], [1.985, 3.866, 20.489], [-2.33, 6.927, 20.477], [-0.641, 9.601, 22.51], [3.688, 6.555, 22.399], [-6.29, 7.977, 22.552], [-1.939, 4.898, 22.382], [-4.087, 6.091, 22.491], [0.208, 3.068, 22.426], [-6.794, 5.503, 22.508], [-2.49, 2.446, 22.405], [-2.8, 8.256, 22.458], [1.541, 5.217, 22.451], [-4.635, 9.925, 22.497], [-0.321, 6.854, 22.434], [-4.862, 7.948, 24.498], [-0.514, 4.955, 24.354], [-4.522, 11.365, 24.473], [-0.174, 8.169, 24.465], [-2.707, 9.665, 24.448], [1.711, 6.638, 24.428], [-5.356, 5.436, 24.456], [-1.084, 2.539, 24.434], [-7.634, 7.404, 24.508], [-3.142, 4.294, 24.437], [1.99, 3.88, 24.429], [-2.336, 6.92, 24.428]]}}, {"contact_face": "(001)", "contact_strains_percent": [0.5, -6.6], "area_angstrom2": 79.1, "formula": "As44In42Ru56Si32", "electron_barrier_eV": -0.58, "hole_barrier_eV": 0.83, "interface_energy_J_per_m2": 1.05, "k_mesh": [4, 4, 1], "largest_force_eV_per_angstrom": 0.105, "relaxation_settled": true, "thickest_mixed_layer_angstrom": 0.0, "contact_atoms": 88, "contact_atoms_over_3.6_angstrom_from_the_semiconductors": 58, "structure_from_the_learned_potential": {"lattice_angstrom": [[4.319, 6.108, 0.0], [-8.638, 6.108, 0.0], [2.136, -1.523, 44.957]], "species": ["Ru", "Ru", "Ru", "Ru", "Ru", "Ru", "Ru", "Ru", "Si", "Si", "Si", "Si", "Ru", "Ru", "Ru", "Ru", "Si", "Si", "Si", "Ru", "Ru", "Si", "Ru", "Ru", "As", "As", "In", "In", "As", "As", "In", "In", "As", "In", "As", "In", "As", "As", "In", "In", "As", "As", "In", "As", "As", "In", "In", "In", "As", "In", "As", "In", "As", "In", "As", "In", "As", "In", "As", "In", "As", "In", "As", "In", "As", "In", "As", "In", "As", "In", "As", "In", "As", "In", "As", "In", "As", "In", "As", "In", "As", "In", "As", "In", "As", "As", "In", "In", "As", "In", "As", "In", "As", "As", "In", "In", "As", "As", "In", "As", "In", "As", "In", "In", "As", "As", "In", "In", "As", "As", "Ru", "Ru", "Si", "Ru", "Ru", "Si", "Si", "Si", "Ru", "Ru", "Ru", "Ru", "Si", "Si", "Si", "Si", "Ru", "Ru", "Ru", "Ru", "Ru", "Ru", "Ru", "Ru", "Si", "Si", "Si", "Si", "Ru", "Ru", "Ru", "Ru", "Ru", "Ru", "Ru", "Ru", "Si", "Si", "Si", "Si", "Ru", "Ru", "Ru", "Ru", "Ru", "Ru", "Ru", "Ru", "Si", "Si", "Si", "Si", "Ru", "Ru", "Ru", "Ru", "Ru", "Ru", "Ru", "Ru", "Si", "Si", "Si", "Si"], "cartesian_positions_angstrom": [[-2.274, 9.815, -18.828], [-4.429, 6.69, -18.87], [0.045, 3.938, -18.771], [1.786, 6.438, -18.713], [-2.306, 5.047, -18.486], [-6.509, 8.349, -18.333], [-0.084, 8.306, -18.413], [-4.46, 11.215, -18.176], [-4.501, 4.484, -17.84], [2.051, 4.42, -17.571], [-2.148, 7.348, -17.669], [0.269, 1.144, -17.218], [-6.37, 5.937, -16.974], [-1.663, 2.414, -17.4], [-3.902, 8.657, -16.936], [-0.358, 5.998, -16.762], [-5.968, 8.072, -16.068], [0.677, 8.052, -16.168], [-1.862, 4.337, -16.169], [-3.654, 5.907, -16.103], [0.617, 3.447, -15.948], [-3.586, 10.662, -15.922], [2.268, 6.099, -15.95], [-1.088, 9.721, -15.868], [-5.64, 5.757, -14.633], [0.432, 5.464, -14.541], [-2.516, 7.871, -14.62], [-1.113, 2.041, -14.402], [-3.524, 4.106, -14.262], [-4.882, 11.246, -14.056], [2.131, 3.046, -13.685], [0.088, 6.283, -11.893], [-2.229, 7.543, -11.992], [-4.25, 5.835, -11.946], [-2.065, 1.704, -11.869], [0.027, 0.124, -11.67], [-6.35, 7.58, -11.643], [0.044, 4.652, -9.786], [-2.193, 9.069, -9.76], [-2.116, 3.135, -9.671], [-4.363, 4.484, -9.702], [-4.286, 10.658, -9.682], [2.169, 3.104, -9.599], [-2.13, 1.539, -7.574], [-2.171, 7.598, -7.578], [0.02, 6.126, -7.552], [-4.335, 6.084, -7.561], [-4.305, 12.216, -7.528], [-6.475, 7.625, -7.524], [-2.16, 9.162, -5.399], [-4.319, 4.581, -5.399], [-6.478, 9.162, -5.399], [-4.319, 10.689, -5.399], [-2.16, 3.054, -5.399], [0.0, 4.581, -5.399], [-4.319, 6.108, -3.239], [-2.16, 7.635, -3.239], [-8.638, 6.108, -3.239], [-6.478, 7.635, -3.239], [0.0, 6.108, -3.239], [-2.16, 1.527, -3.239], [-2.16, 9.162, -1.08], [-4.319, 4.581, -1.08], [-6.478, 9.162, -1.08], [-4.319, 10.689, -1.08], [-2.16, 3.054, -1.08], [0.0, 4.581, -1.08], [-4.319, 6.108, 1.08], [-2.16, 7.635, 1.08], [-8.638, 6.108, 1.08], [-6.478, 7.635, 1.08], [0.0, 6.108, 1.08], [-2.16, 1.527, 1.08], [-2.16, 9.162, 3.239], [-4.319, 4.581, 3.239], [-6.478, 9.162, 3.239], [-4.319, 10.689, 3.239], [-2.16, 3.054, 3.239], [0.0, 4.581, 3.239], [-4.319, 6.108, 5.399], [-2.16, 7.635, 5.399], [-8.638, 6.108, 5.399], [-6.478, 7.635, 5.399], [0.0, 6.108, 5.399], [-2.16, 1.527, 5.399], [-4.325, 10.683, 7.527], [-6.473, 9.164, 7.528], [-2.186, 9.141, 7.557], [-4.34, 4.545, 7.578], [-2.146, 3.073, 7.553], [0.02, 4.597, 7.576], [-0.008, 0.058, 9.599], [-6.461, 7.611, 9.685], [-2.225, 7.541, 9.698], [0.024, 6.197, 9.67], [-4.372, 6.018, 9.755], [-2.133, 1.603, 9.792], [-4.206, 10.645, 11.647], [2.168, 3.195, 11.664], [0.073, 4.766, 11.87], [-2.116, 8.889, 11.942], [-4.405, 4.478, 11.977], [-2.081, 3.23, 11.906], [4.253, 6.123, 13.684], [-7.076, 8.214, 14.05], [-1.372, 7.157, 14.258], [1.023, 5.105, 14.409], [-4.737, 4.855, 14.583], [-1.755, 2.424, 14.564], [-3.495, 8.798, 14.617], [-3.263, 6.663, 15.858], [0.088, 3.058, 15.964], [-5.785, 7.636, 15.909], [2.747, 6.508, 15.963], [-1.506, 8.962, 16.093], [0.28, 7.392, 16.183], [-1.499, 5.002, 16.175], [-3.846, 11.131, 16.057], [-2.54, 2.948, 16.788], [-6.087, 5.612, 16.882], [0.474, 5.473, 17.425], [-4.23, 8.993, 16.956], [2.405, 4.2, 17.228], [-4.344, 4.31, 17.663], [-0.127, 1.369, 17.58], [-2.391, 7.559, 17.838], [-6.638, 8.158, 18.18], [-2.283, 5.264, 18.408], [-4.367, 11.401, 18.328], [-0.186, 8.114, 18.488], [-0.398, 3.385, 18.734], [2.187, 7.001, 18.784], [-2.285, 9.78, 18.845], [-4.486, 6.742, 18.799], [-6.5, 5.882, 19.77], [-2.44, 2.983, 19.776], [-4.478, 9.038, 19.471], [0.002, 5.838, 19.704], [-4.33, 4.348, 20.143], [0.177, 1.186, 20.148], [-2.113, 7.335, 20.217], [2.045, 4.394, 19.765], [-3.876, 10.782, 20.948], [0.453, 7.747, 21.048], [-5.92, 7.881, 20.915], [-1.648, 4.793, 21.011], [-1.541, 9.243, 21.479], [2.781, 6.131, 21.305], [-3.726, 6.193, 21.466], [0.666, 3.164, 21.332], [-5.82, 5.39, 22.277], [-1.463, 2.306, 22.132], [-3.643, 8.442, 22.248], [0.705, 5.365, 22.214], [-3.64, 3.849, 22.731], [-7.93, 6.907, 22.708], [-1.502, 6.91, 22.801], [-5.776, 9.938, 22.708], [-3.672, 10.808, 23.569], [0.583, 7.718, 23.581], [-5.868, 7.674, 23.617], [-1.529, 4.652, 23.534], [-1.643, 9.395, 24.056], [2.709, 6.311, 23.911], [-3.873, 6.238, 24.019], [0.472, 3.14, 23.895], [-6.607, 5.924, 25.184], [-2.073, 2.728, 24.729], [-4.195, 8.862, 24.79], [0.047, 5.824, 24.853], [-4.499, 4.475, 25.441], [0.005, 1.249, 25.274], [-2.214, 7.435, 25.318], [1.963, 4.456, 25.075]]}, "structure_relaxed_in_r2scan": {"lattice_angstrom": [[4.319, 6.108, 0.0], [-8.638, 6.108, 0.0], [2.158, -1.526, 44.977]], "species": ["Ru", "Ru", "Ru", "Ru", "Ru", "Ru", "Ru", "Ru", "Si", "Si", "Si", "Si", "Ru", "Ru", "Ru", "Ru", "Si", "Si", "Si", "Ru", "Ru", "Si", "Ru", "Ru", "As", "As", "In", "In", "As", "As", "In", "In", "As", "In", "As", "In", "As", "As", "In", "In", "As", "As", "In", "As", "As", "In", "In", "In", "As", "In", "As", "In", "As", "In", "As", "In", "As", "In", "As", "In", "As", "In", "As", "In", "As", "In", "As", "In", "As", "In", "As", "In", "As", "In", "As", "In", "As", "In", "As", "In", "As", "In", "As", "In", "As", "As", "In", "In", "As", "In", "As", "In", "As", "As", "In", "In", "As", "As", "In", "As", "In", "As", "In", "In", "As", "As", "In", "In", "As", "As", "Ru", "Ru", "Si", "Ru", "Ru", "Si", "Si", "Si", "Ru", "Ru", "Ru", "Ru", "Si", "Si", "Si", "Si", "Ru", "Ru", "Ru", "Ru", "Ru", "Ru", "Ru", "Ru", "Si", "Si", "Si", "Si", "Ru", "Ru", "Ru", "Ru", "Ru", "Ru", "Ru", "Ru", "Si", "Si", "Si", "Si", "Ru", "Ru", "Ru", "Ru", "Ru", "Ru", "Ru", "Ru", "Si", "Si", "Si", "Si", "Ru", "Ru", "Ru", "Ru", "Ru", "Ru", "Ru", "Ru", "Si", "Si", "Si", "Si"], "cartesian_positions_angstrom": [[-2.305, 9.809, -18.867], [-4.47, 6.689, -18.935], [0.045, 3.946, -18.785], [1.744, 6.408, -18.715], [-2.318, 5.061, -18.543], [-6.545, 8.344, -18.319], [-0.121, 8.291, -18.432], [-4.48, 11.222, -18.156], [-4.521, 4.491, -17.862], [2.05, 4.407, -17.554], [-2.186, 7.332, -17.712], [0.234, 1.122, -17.185], [-6.352, 5.919, -17.0], [-1.695, 2.406, -17.455], [-3.93, 8.646, -16.972], [-0.372, 5.986, -16.789], [-5.988, 8.034, -16.06], [0.639, 8.054, -16.197], [-1.873, 4.312, -16.239], [-3.606, 5.883, -16.095], [0.584, 3.398, -15.981], [-3.539, 10.625, -15.914], [2.25, 6.12, -15.958], [-1.062, 9.774, -15.824], [-5.596, 5.832, -14.62], [0.41, 5.429, -14.556], [-2.456, 7.858, -14.652], [-1.223, 2.095, -14.396], [-3.511, 4.109, -14.23], [-4.864, 11.264, -14.084], [2.162, 3.058, -13.715], [0.1, 6.292, -11.917], [-2.209, 7.556, -11.984], [-4.209, 5.813, -11.974], [-2.029, 1.672, -11.837], [0.067, 0.104, -11.699], [-6.319, 7.575, -11.66], [0.064, 4.666, -9.785], [-2.173, 9.066, -9.769], [-2.094, 3.143, -9.67], [-4.344, 4.5, -9.693], [-4.27, 10.658, -9.678], [2.177, 3.09, -9.629], [-2.119, 1.543, -7.564], [-2.158, 7.608, -7.566], [0.03, 6.124, -7.567], [-4.324, 6.09, -7.57], [-4.292, 12.214, -7.545], [-6.465, 7.635, -7.519], [-2.16, 9.162, -5.399], [-4.319, 4.581, -5.399], [-6.478, 9.162, -5.399], [-4.319, 10.689, -5.399], [-2.16, 3.054, -5.399], [0.0, 4.581, -5.399], [-4.319, 6.108, -3.239], [-2.16, 7.635, -3.239], [-8.638, 6.108, -3.239], [-6.478, 7.635, -3.239], [0.0, 6.108, -3.239], [-2.16, 1.527, -3.239], [-2.16, 9.162, -1.08], [-4.319, 4.581, -1.08], [-6.478, 9.162, -1.08], [-4.319, 10.689, -1.08], [-2.16, 3.054, -1.08], [0.0, 4.581, -1.08], [-4.319, 6.108, 1.08], [-2.16, 7.635, 1.08], [-8.638, 6.108, 1.08], [-6.478, 7.635, 1.08], [0.0, 6.108, 1.08], [-2.16, 1.527, 1.08], [-2.16, 9.162, 3.239], [-4.319, 4.581, 3.239], [-6.478, 9.162, 3.239], [-4.319, 10.689, 3.239], [-2.16, 3.054, 3.239], [0.0, 4.581, 3.239], [-4.319, 6.108, 5.399], [-2.16, 7.635, 5.399], [-8.638, 6.108, 5.399], [-6.478, 7.635, 5.399], [0.0, 6.108, 5.399], [-2.16, 1.527, 5.399], [-4.313, 10.692, 7.52], [-6.458, 9.163, 7.543], [-2.173, 9.147, 7.568], [-4.325, 4.556, 7.564], [-2.136, 3.072, 7.566], [0.033, 4.599, 7.564], [0.004, 0.042, 9.629], [-6.442, 7.61, 9.677], [-2.2, 7.557, 9.688], [0.052, 6.203, 9.668], [-4.346, 6.014, 9.766], [-2.108, 1.618, 9.786], [-4.173, 10.641, 11.661], [2.214, 3.169, 11.694], [0.115, 4.73, 11.832], [-2.067, 8.872, 11.966], [-4.383, 4.501, 11.976], [-2.072, 3.239, 11.923], [4.313, 6.123, 13.721], [-7.042, 8.229, 14.08], [-1.357, 7.17, 14.22], [0.918, 5.166, 14.39], [-4.642, 4.819, 14.637], [-1.759, 2.384, 14.563], [-3.446, 8.881, 14.603], [-3.226, 6.722, 15.808], [0.084, 3.081, 15.964], [-5.715, 7.586, 15.903], [2.725, 6.456, 15.988], [-1.46, 8.938, 16.086], [0.276, 7.373, 16.24], [-1.534, 5.004, 16.191], [-3.835, 11.097, 16.059], [-2.537, 2.934, 16.798], [-6.081, 5.595, 16.93], [0.446, 5.471, 17.467], [-4.204, 8.977, 16.98], [2.378, 4.175, 17.168], [-4.357, 4.28, 17.702], [-0.131, 1.365, 17.561], [-2.397, 7.562, 17.85], [-6.655, 8.162, 18.155], [-2.304, 5.249, 18.421], [-4.388, 11.406, 18.313], [-0.181, 8.124, 18.538], [-0.415, 3.359, 18.738], [2.199, 7.0, 18.799], [-2.316, 9.768, 18.919], [-4.5, 6.75, 18.867], [-6.521, 5.886, 19.794], [-2.445, 2.978, 19.798], [-4.558, 9.075, 19.42], [0.01, 5.828, 19.757], [-4.326, 4.325, 20.174], [0.171, 1.165, 20.176], [-2.068, 7.29, 20.233], [2.003, 4.413, 19.681], [-3.947, 10.768, 20.978], [0.459, 7.746, 21.086], [-5.946, 7.935, 20.96], [-1.674, 4.799, 21.027], [-1.582, 9.241, 21.453], [2.747, 6.108, 21.306], [-3.807, 6.253, 21.404], [0.659, 3.188, 21.289], [-5.825, 5.367, 22.238], [-1.439, 2.288, 22.124], [-3.624, 8.431, 22.304], [0.733, 5.321, 22.22], [-3.628, 3.844, 22.724], [-7.926, 6.876, 22.706], [-1.522, 6.889, 22.809], [-5.74, 9.915, 22.843], [-3.652, 10.82, 23.599], [0.482, 7.784, 23.65], [-5.888, 7.645, 23.611], [-1.568, 4.658, 23.566], [-1.647, 9.419, 24.059], [2.652, 6.341, 23.904], [-3.925, 6.229, 24.014], [0.461, 3.145, 23.881], [-6.627, 5.935, 25.25], [-2.048, 2.695, 24.73], [-4.17, 8.83, 24.806], [0.044, 5.813, 24.827], [-4.56, 4.502, 25.521], [0.016, 1.226, 25.236], [-2.228, 7.431, 25.314], [1.944, 4.465, 25.093]]}}], "notes_on_the_results": {"notes": ["at electron barriers under 0.11 eV the Fermi level is inside r²SCAN's own conduction band, whose electrons may hold the barrier up", "the search could add or remove atoms at the chemical potentials given, as if from a reservoir, and the interface energy includes what that gained; had the two crystals been their only source, with pure elements left over, the same cells would give 1.32 J/m², or less if those elements reacted in turn"]}, "run_times": ["structure search with the learned potential PET-MAD, 2 runs (170 to 174 atoms): 1,010 to 1,072 s each on 16 vCPUs (AMD EPYC).", "r²SCAN relaxation in our DFT code, 2 runs (170 to 174 atoms): 351 to 450 s each on 16 vCPUs (AMD EPYC).", "r²SCAN single point in our DFT code (170 atoms): 377 s on 60 vCPUs (AMD EPYC).", "r²SCAN single point in our DFT code (174 atoms): 255 s on 60 vCPUs (AMD EPYC)."]}